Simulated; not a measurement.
{"material": "Zr₂Pd on Ga₂AsP(001)", "family": "metallic compounds on III–V and II–VI semiconductors", "design": {"semiconductor": "Ga2AsP", "face": "(001)", "contact": "Zr2Pd"}, "name": "Zr₂Pd on Ga₂AsP(001)", "semiconductor": "Ga2AsP", "semiconductor_face": "(001)", "contact": "Zr2Pd", "contact_structure": "relaxed from COD 1522408", "contact_space_group": "I4/mmm", "spin": "none, so any magnetic order is left out", "terminating_element": null, "segregated_element": null, "method": "Periodic cells of alternating semiconductor and contact, each with two interfaces and its own orientation of the contact, which takes the strain. The learned potential PET-MAD chose each cell's endings and arrangement. Our DFT code then relaxed all but the semiconductor's middle in r²SCAN (with that build's own PAW datasets, at 480 eV). That build's own runs of the bulk crystals set its energies and levels against tables of the crystals' lattices, energies of formation and HSE06 band edges. Those tables and the comparison with measurements were made beforehand, with older builds of our DFT code. A barrier joins r²SCAN's Fermi level to the bulk's HSE06 band edges through the electrostatic potential in that middle, with spin–orbit coupling in the valence edge. It and the interface energy are means of the cell's two interfaces. The interface energy is against the bulk semiconductor and the strained contact, whose strain energy is the learned potential's, at the chemical potentials given, which are in the middle of any range that is left free, and against the pure element for any added atoms. That with no reservoir has each cell at the potentials that favour it least, of those that the two crystals allow with the difference between the two mixed elements held as given. A relaxation has settled once its forces are under 0.12 eV/Å and the next step promises under 0.03 eV, or once they are under 0.35 eV/Å and two steps have gained under 0.03 eV.", "check_against_measurements": {"summary": "This method failed its comparison with measurements on such contacts. Against 47 published barriers of cleanly laid contacts on III–V crystals, nearly all pure metals and two on an antimony-covered face, it was 0.30 eV off (root mean square), and 0.19 eV too low on average. The difference between two contacts on one crystal was 0.22 eV off, which is worse than the 0.17 eV of predicting none, though the difference between two semiconductors under one metal did beat that. These compounds, the ordered alloys and interface energies are unchecked. So these values are this method's, and aren't known to be a real contact's.", "properties": {}}, "notes": ["arsenic's chemical potential is against its layers as r²SCAN relaxed them, which lie much further apart than in grey arsenic", "every interface is clean and at 0 K; the search lets the outer 3 to 4 Å of each crystal mix, which for a reactive metal can take up most or all of the contact, as that may be only 11 Å thick", "the search is short and can miss the lowest arrangement, and the barriers have no image lowering or band bending", "the k-mesh is shifted to leave out the zone's centre, so states at a band's very edge aren't sampled; a negative barrier means that the Fermi level lies in the band, and its size is rough", "VASP supplied the band edges' small steps from the k-mesh to the true extrema, and the spin–orbit shift", "the two mixed elements' chemical potentials differ as the energies of formation of GaAs and GaP do, or as nearly as the contact allows", "Ga₂AsP is an ordered crystal, which stands for the alloy with equal parts"], "caution": "Some of these results are doubtful; see the notes after them.", "electron_barrier_eV": 0.81, "hole_barrier_eV": 0.99, "hse06_band_gap_eV": 1.81, "interface_energy_J_per_m2": null, "interface_energy_with_no_reservoir_J_per_m2": null, "values_are": "means over the cells", "cells_without_a_result": 0, "barrier_standard_error_eV": 0.16, "barrier_standard_error_is": "from the difference between a cell's two interfaces", "chemical_potentials_against_the_elements_eV": {"Ga": -0.44, "As": -0.44, "P": -0.59, "Zr": -0.38, "Pd": -0.75}, "cells": [{"contact_face": "(001)", "contact_strains_percent": [5.5, 5.5], "area_angstrom2": 61.8, "formula": "As20Ga36P22Pd10Zr32", "electron_barrier_eV": 0.57, "hole_barrier_eV": 1.24, "interface_energy_J_per_m2": null, "k_mesh": [4, 4, 1], "largest_force_eV_per_angstrom": 0.082, "relaxation_settled": true, "thickest_mixed_layer_angstrom": 2.2, "contact_atoms": 42, "contact_atoms_over_3.6_angstrom_from_the_semiconductors": 20, "structure_from_the_learned_potential": {"lattice_angstrom": [[7.861, 0.0, 0.0], [-0.0, 7.861, 0.0], [1.485, -1.996, 40.311]], "species": ["Zr", "Zr", "Zr", "Zr", "Zr", "Zr", "Zr", "Zr", "Zr", "Zr", "P", "P", "P", "P", "P", "Ga", "Zr", "Ga", "Ga", "Ga", "As", "As", "As", "As", "Ga", "Ga", "Ga", "Ga", "P", "P", "P", "P", "Ga", "Ga", "Ga", "Ga", "As", "As", "As", "As", "Ga", "Ga", "Ga", "Ga", "P", "P", "P", "P", "Ga", "Ga", "Ga", "Ga", "As", "As", "As", "As", "Ga", "Ga", "Ga", "Ga", "P", "P", "P", "P", "Ga", "Ga", "Ga", "Ga", "As", "As", "As", "As", "Ga", "Ga", "Ga", "Ga", "P", "P", "P", "P", "Zr", "Ga", "Ga", "Ga", "Ga", "As", "As", "As", "P", "As", "Zr", "Zr", "Zr", "Zr", "Zr", "Zr", "Zr", "Zr", "Zr", "Zr", "Pd", "Pd", "Pd", "Pd", "Pd", "Zr", "Zr", "Zr", "Zr", "Zr", "Zr", "Zr", "Zr", "Zr", "Zr", "Pd", "Pd", "Pd", "Pd", "Pd"], "cartesian_positions_angstrom": [[5.723, 1.586, -16.193], [7.295, 6.287, -16.172], [4.136, 4.709, -16.141], [2.578, 7.863, -16.096], [0.991, 3.154, -16.08], [1.779, 5.52, -14.193], [3.37, 2.374, -14.183], [4.967, 7.072, -14.188], [0.206, 0.779, -14.118], [6.452, 3.936, -14.062], [5.698, 1.573, -13.51], [7.303, 6.272, -13.485], [4.073, 4.749, -13.379], [2.635, 7.839, -13.235], [1.001, 3.184, -13.201], [7.107, 0.039, -11.465], [1.72, 1.53, -11.372], [4.536, 7.712, -11.232], [4.817, 3.966, -11.213], [7.428, 3.999, -11.174], [3.997, 1.96, -9.906], [0.01, 6.015, -9.875], [3.978, 5.818, -9.794], [7.725, 2.04, -9.626], [1.963, 5.887, -8.395], [5.938, 5.89, -8.365], [1.963, 1.999, -8.273], [5.796, 1.94, -8.158], [5.888, -0.053, -6.944], [5.886, 3.957, -6.95], [1.981, 7.85, -7.0], [1.972, 3.962, -6.979], [0.0, 0.0, -5.61], [7.861, 3.931, -5.61], [3.93, 7.862, -5.61], [3.93, 3.931, -5.61], [0.0, 1.965, -4.171], [-0.0, 5.896, -4.171], [3.93, 1.965, -4.171], [3.93, 5.896, -4.171], [5.896, 1.965, -2.731], [5.896, 5.896, -2.731], [1.965, 1.965, -2.731], [1.965, 5.896, -2.731], [5.896, 0.0, -1.39], [5.896, 3.931, -1.39], [1.965, 7.862, -1.39], [1.965, 3.931, -1.39], [0.0, 0.0, -0.048], [7.861, 3.931, -0.048], [3.93, 7.862, -0.048], [3.93, 3.931, -0.048], [0.0, 1.965, 1.39], [-0.0, 5.896, 1.39], [3.93, 1.965, 1.39], [3.93, 5.896, 1.39], [5.896, 1.965, 2.83], [5.896, 5.896, 2.83], [1.965, 1.965, 2.83], [1.965, 5.896, 2.83], [5.896, 0.0, 4.172], [5.896, 3.931, 4.172], [1.965, 7.862, 4.172], [1.965, 3.931, 4.172], [0.0, 0.0, 5.513], [7.861, 3.931, 5.513], [3.93, 7.862, 5.513], [3.93, 3.931, 5.513], [0.01, 1.967, 6.954], [-0.004, 5.893, 7.008], [3.925, 1.967, 6.929], [3.927, 5.891, 6.992], [5.891, 1.967, 8.332], [1.975, 1.974, 8.364], [5.879, 5.866, 8.441], [1.973, 5.926, 8.44], [5.931, 0.063, 9.749], [1.927, 3.888, 9.801], [5.897, 3.814, 9.874], [1.952, 0.096, 9.874], [3.945, 1.959, 10.911], [3.981, 7.07, 10.952], [3.867, 4.663, 11.056], [7.856, 3.894, 11.285], [7.83, 7.773, 11.301], [0.129, 1.944, 12.936], [4.826, 0.41, 13.051], [6.436, 5.104, 13.124], [3.304, 3.448, 13.134], [1.688, 6.633, 13.13], [4.054, 5.844, 13.986], [7.196, 7.448, 14.042], [0.95, 4.286, 14.044], [2.458, 1.162, 14.056], [5.634, 2.73, 14.063], [3.298, 3.505, 15.942], [4.817, 0.357, 15.953], [6.427, 5.086, 15.982], [0.119, 1.944, 15.949], [1.701, 6.649, 15.984], [2.468, 1.194, 17.503], [7.173, 7.486, 17.503], [4.064, 5.855, 17.512], [0.958, 4.255, 17.507], [5.643, 2.698, 17.512], [1.697, 6.655, 19.138], [6.428, 5.073, 19.14], [3.285, 3.505, 19.141], [0.128, 1.932, 19.141], [4.832, 0.352, 19.139], [2.479, 1.158, 21.014], [7.198, 7.428, 20.996], [4.062, 5.856, 21.008], [0.917, 4.31, 20.995], [5.638, 2.701, 21.003], [3.288, 3.512, 22.652], [0.154, 1.95, 22.659], [4.768, 0.347, 22.663], [1.769, 6.7, 22.662], [6.389, 5.052, 22.647]]}, "structure_relaxed_in_r2scan": {"lattice_angstrom": [[7.861, 0.0, 0.0], [0.0, 7.861, 0.0], [1.486, -1.977, 40.421]], "species": ["Zr", "Zr", "Zr", "Zr", "Zr", "Zr", "Zr", "Zr", "Zr", "Zr", "P", "P", "P", "P", "P", "Ga", "Zr", "Ga", "Ga", "Ga", "As", "As", "As", "As", "Ga", "Ga", "Ga", "Ga", "P", "P", "P", "P", "Ga", "Ga", "Ga", "Ga", "As", "As", "As", "As", "Ga", "Ga", "Ga", "Ga", "P", "P", "P", "P", "Ga", "Ga", "Ga", "Ga", "As", "As", "As", "As", "Ga", "Ga", "Ga", "Ga", "P", "P", "P", "P", "Ga", "Ga", "Ga", "Ga", "As", "As", "As", "As", "Ga", "Ga", "Ga", "Ga", "P", "P", "P", "P", "Zr", "Ga", "Ga", "Ga", "Ga", "As", "As", "As", "P", "As", "Zr", "Zr", "Zr", "Zr", "Zr", "Zr", "Zr", "Zr", "Zr", "Zr", "Pd", "Pd", "Pd", "Pd", "Pd", "Zr", "Zr", "Zr", "Zr", "Zr", "Zr", "Zr", "Zr", "Zr", "Zr", "Pd", "Pd", "Pd", "Pd", "Pd"], "cartesian_positions_angstrom": [[5.732, 1.579, -16.24], [7.302, 6.281, -16.182], [4.163, 4.704, -16.15], [2.58, 7.853, -16.103], [1.016, 3.151, -16.105], [1.792, 5.502, -14.18], [3.369, 2.358, -14.211], [4.964, 7.063, -14.186], [0.215, 0.775, -14.126], [6.481, 3.928, -14.148], [5.714, 1.578, -13.593], [7.31, 6.261, -13.502], [4.106, 4.724, -13.393], [2.638, 7.842, -13.205], [0.992, 3.168, -13.207], [7.025, 0.0, -11.541], [1.662, 1.528, -11.384], [4.455, 7.737, -11.202], [4.872, 3.981, -11.261], [7.447, 3.92, -11.141], [3.949, 1.994, -9.898], [0.017, 6.003, -9.896], [3.974, 5.804, -9.784], [7.74, 1.993, -9.558], [1.955, 5.891, -8.403], [5.946, 5.894, -8.365], [1.961, 2.005, -8.248], [5.773, 1.941, -8.181], [5.885, -0.046, -6.936], [5.883, 3.955, -6.948], [1.982, 7.846, -6.986], [1.972, 3.973, -6.96], [0.0, 0.0, -5.61], [7.861, 3.931, -5.61], [3.93, 7.862, -5.61], [3.93, 3.931, -5.61], [0.0, 1.965, -4.171], [0.0, 5.896, -4.171], [3.93, 1.965, -4.171], [3.93, 5.896, -4.171], [5.896, 1.965, -2.731], [5.896, 5.896, -2.731], [1.965, 1.965, -2.731], [1.965, 5.896, -2.731], [5.896, 0.0, -1.39], [5.896, 3.931, -1.39], [1.965, 7.862, -1.39], [1.965, 3.931, -1.39], [0.0, 0.0, -0.048], [7.861, 3.931, -0.048], [3.93, 7.862, -0.048], [3.93, 3.931, -0.048], [0.0, 1.965, 1.39], [0.0, 5.896, 1.39], [3.93, 1.965, 1.39], [3.93, 5.896, 1.39], [5.896, 1.965, 2.83], [5.896, 5.896, 2.83], [1.965, 1.965, 2.83], [1.965, 5.896, 2.83], [5.896, 0.0, 4.172], [5.896, 3.931, 4.172], [1.965, 7.862, 4.172], [1.965, 3.931, 4.172], [0.0, 0.0, 5.513], [7.861, 3.931, 5.513], [3.93, 7.862, 5.513], [3.93, 3.931, 5.513], [0.005, 1.967, 6.921], [-0.01, 5.893, 6.991], [3.904, 1.97, 6.913], [3.913, 5.891, 6.984], [5.881, 1.955, 8.304], [1.953, 1.966, 8.373], [5.871, 5.854, 8.441], [1.954, 5.942, 8.458], [5.872, 0.057, 9.697], [1.924, 3.897, 9.777], [5.853, 3.784, 9.828], [1.926, 0.11, 9.866], [3.927, 1.964, 10.99], [3.94, 7.096, 11.015], [3.862, 4.665, 11.096], [7.81, 3.846, 11.214], [7.751, 7.756, 11.252], [0.168, 1.965, 12.902], [4.856, 0.404, 13.095], [6.489, 5.091, 13.128], [3.349, 3.465, 13.191], [1.736, 6.64, 13.182], [4.097, 5.842, 14.036], [7.247, 7.444, 14.031], [0.986, 4.297, 14.104], [2.485, 1.177, 14.081], [5.674, 2.73, 14.097], [3.327, 3.505, 16.003], [4.862, 0.351, 15.992], [6.454, 5.094, 16.017], [0.155, 1.929, 15.979], [1.738, 6.643, 16.032], [2.481, 1.201, 17.551], [7.183, 7.508, 17.538], [4.097, 5.857, 17.543], [0.973, 4.22, 17.546], [5.687, 2.686, 17.555], [1.71, 6.667, 19.183], [6.448, 5.08, 19.187], [3.299, 3.522, 19.201], [0.143, 1.947, 19.199], [4.85, 0.364, 19.198], [2.488, 1.172, 21.076], [7.212, 7.434, 21.075], [4.08, 5.866, 21.076], [0.93, 4.33, 21.081], [5.656, 2.712, 21.076], [3.322, 3.516, 22.72], [0.178, 1.97, 22.726], [4.743, 0.352, 22.726], [1.817, 6.698, 22.73], [6.359, 5.047, 22.738]]}}, {"contact_face": "(001)", "contact_strains_percent": [-6.8, -6.8], "area_angstrom2": 77.2, "formula": "As25Ga45P26Pd16Zr45", "electron_barrier_eV": 0.91, "hole_barrier_eV": 0.9, "interface_energy_J_per_m2": null, "rough_electron_barriers_at_the_semiconductors_upper_and_lower_faces_from_the_field_in_its_middle_eV": [0.44, 1.39], "k_mesh": [4, 4, 1], "largest_force_eV_per_angstrom": 0.082, "relaxation_settled": true, "thickest_mixed_layer_angstrom": 3.3, "contact_atoms": 61, "contact_atoms_over_3.6_angstrom_from_the_semiconductors": 27, "structure_from_the_learned_potential": {"lattice_angstrom": [[-7.861, 3.931, 0.0], [-3.93, -7.861, 0.0], [-4.205, -2.756, 41.608]], "species": ["Zr", "Zr", "Zr", "Zr", "Zr", "Zr", "Zr", "Zr", "P", "P", "P", "P", "P", "Zr", "Zr", "Zr", "Zr", "Ga", "Zr", "Zr", "P", "Ga", "Ga", "Ga", "Ga", "As", "As", "As", "As", "As", "Ga", "Ga", "Ga", "Ga", "Ga", "P", "P", "P", "P", "P", "Ga", "Ga", "Ga", "Ga", "Ga", "As", "As", "As", "As", "As", "Ga", "Ga", "Ga", "Ga", "Ga", "P", "P", "P", "P", "P", "Ga", "Ga", "Ga", "Ga", "Ga", "As", "As", "As", "As", "As", "Ga", "Ga", "Ga", "Ga", "Ga", "P", "P", "P", "P", "P", "Ga", "Ga", "Ga", "Ga", "Ga", "As", "As", "As", "As", "As", "Ga", "Ga", "Ga", "Ga", "Ga", "P", "P", "P", "P", "P", "Ga", "Zr", "Zr", "Ga", "Ga", "Ga", "Ga", "Zr", "Zr", "Zr", "Zr", "Zr", "As", "As", "As", "As", "As", "Zr", "Zr", "Zr", "Zr", "Zr", "Zr", "Zr", "Zr", "Pd", "Pd", "Pd", "Pd", "Pd", "Pd", "Pd", "Pd", "Zr", "Zr", "Zr", "Zr", "Zr", "Zr", "Zr", "Zr", "Zr", "Zr", "Zr", "Zr", "Zr", "Zr", "Zr", "Zr", "Pd", "Pd", "Pd", "Pd", "Pd", "Pd", "Pd", "Pd"], "cartesian_positions_angstrom": [[-7.484, 0.624, -16.271], [-0.635, -0.333, -16.251], [-9.521, -3.13, -16.094], [-4.666, 1.832, -15.946], [-2.698, -4.29, -15.687], [-6.584, -2.231, -15.723], [-3.624, -1.155, -15.586], [-5.765, -5.314, -15.502], [-1.262, -2.314, -14.566], [-5.76, 0.042, -14.386], [-3.628, -6.564, -14.383], [-4.646, -3.279, -14.344], [-8.118, -3.98, -14.087], [-6.738, 2.67, -13.714], [-8.185, -0.924, -13.41], [-1.744, -0.078, -13.275], [-4.007, 1.661, -12.696], [-2.324, -2.954, -12.507], [-4.795, -1.607, -12.404], [-4.272, -5.018, -12.388], [-6.312, 0.547, -12.161], [-6.811, -3.579, -11.965], [-0.342, -0.071, -10.971], [-2.978, -0.091, -10.784], [-8.301, 0.09, -10.783], [-7.79, -5.749, -9.912], [-7.886, -2.131, -9.881], [-3.953, -2.148, -9.782], [-3.874, -5.786, -9.798], [-7.842, 2.021, -9.469], [-5.87, -5.826, -8.371], [-5.926, -1.944, -8.355], [-9.808, -2.027, -8.341], [-5.729, 1.936, -8.293], [-2.042, -1.978, -8.192], [-9.809, -3.954, -6.954], [-1.964, -3.988, -6.943], [-5.902, -3.903, -6.965], [-5.88, -0.018, -6.963], [-1.991, 0.055, -6.967], [-7.861, -3.931, -5.61], [-7.861, 0.0, -5.61], [-3.93, -3.931, -5.61], [-3.93, 0.0, -5.61], [0.0, 0.0, -5.61], [-7.861, -1.965, -4.171], [-7.861, 1.965, -4.171], [-3.93, -1.965, -4.171], [-3.93, 1.965, -4.171], [-3.93, -5.896, -4.171], [-9.826, -1.965, -2.731], [-1.965, -1.965, -2.731], [-5.896, -1.965, -2.731], [-5.896, 1.965, -2.731], [-5.896, -5.896, -2.731], [-9.826, -3.931, -1.39], [-1.965, -3.931, -1.39], [-5.896, -3.931, -1.39], [-5.896, 0.0, -1.39], [-1.965, 0.0, -1.39], [-7.861, -3.931, -0.048], [-7.861, 0.0, -0.048], [-3.93, -3.931, -0.048], [-3.93, 0.0, -0.048], [0.0, 0.0, -0.048], [-7.861, -1.965, 1.39], [-7.861, 1.965, 1.39], [-3.93, -1.965, 1.39], [-3.93, 1.965, 1.39], [-3.93, -5.896, 1.39], [-9.826, -1.965, 2.83], [-1.965, -1.965, 2.83], [-5.896, -1.965, 2.83], [-5.896, 1.965, 2.83], [-5.896, -5.896, 2.83], [-9.826, -3.931, 4.172], [-1.965, -3.931, 4.172], [-5.896, -3.931, 4.172], [-5.896, 0.0, 4.172], [-1.965, 0.0, 4.172], [-7.861, -3.931, 5.513], [-7.861, 0.0, 5.513], [-3.93, -3.931, 5.513], [-3.93, 0.0, 5.513], [0.0, 0.0, 5.513], [-7.922, -1.945, 6.946], [-7.8, 1.959, 6.982], [-3.886, -1.99, 6.935], [-3.914, 1.964, 6.98], [-3.992, -5.884, 6.982], [-5.904, -2.007, 8.28], [-9.915, -1.81, 8.398], [-1.898, -2.055, 8.388], [-5.835, 1.961, 8.47], [-5.93, -5.853, 8.49], [-9.721, -3.775, 9.733], [-2.089, -0.099, 9.743], [-5.9, -0.161, 9.83], [-5.836, -3.814, 9.905], [-1.992, -3.893, 9.983], [-7.845, 3.567, 10.713], [-4.0, -2.088, 10.802], [-7.798, -1.784, 10.82], [-7.857, -4.68, 10.962], [-3.994, 0.828, 11.01], [-7.804, 1.161, 11.11], [-4.013, -5.77, 11.626], [-9.899, -0.201, 12.82], [-5.784, -3.956, 12.842], [-1.92, 0.028, 12.869], [-9.958, -3.838, 12.871], [-5.901, -0.15, 12.916], [-3.876, -2.068, 13.555], [-7.925, -1.977, 13.586], [-3.829, 1.844, 13.716], [-7.759, 1.991, 13.738], [-3.943, -5.95, 14.147], [-6.201, -2.193, 15.66], [-3.696, -0.381, 15.688], [-5.563, 2.15, 15.709], [-8.079, 0.268, 15.737], [-9.548, -2.558, 15.75], [-3.362, -3.707, 15.746], [-0.574, -0.286, 15.812], [-6.138, -5.35, 15.827], [-8.919, -1.029, 17.927], [-5.863, -0.044, 17.593], [-6.87, 2.954, 17.896], [-7.854, -3.952, 17.493], [-4.9, -3.057, 17.876], [-1.958, -2.029, 17.512], [-2.852, 0.894, 17.9], [-3.911, -5.94, 17.668], [-7.853, 0.943, 19.615], [-4.901, 1.921, 19.574], [-9.804, -3.013, 19.668], [-6.865, -2.032, 19.576], [-3.914, -1.051, 19.606], [-0.958, -0.069, 19.696], [-5.898, -4.975, 19.633], [-2.95, -3.975, 19.692], [-8.77, -1.062, 21.849], [-5.886, -0.05, 21.87], [-6.82, 2.878, 21.94], [-7.831, -4.01, 21.898], [-4.941, -2.996, 21.874], [-1.958, -2.009, 21.891], [-3.0, 0.937, 21.852], [-3.93, -5.955, 21.896], [-9.632, -3.075, 23.791], [-6.885, -1.976, 23.849], [-7.762, 0.918, 23.791], [-4.941, 1.884, 23.965], [-6.08, -5.082, 23.84], [-2.81, -3.996, 23.603], [-4.011, -0.919, 23.786], [-1.052, -0.063, 23.671]]}, "structure_relaxed_in_r2scan": {"lattice_angstrom": [[-7.861, 3.931, 0.0], [-3.93, -7.861, 0.0], [-4.211, -2.751, 41.608]], "species": ["Zr", "Zr", "Zr", "Zr", "Zr", "Zr", "Zr", "Zr", "P", "P", "P", "P", "P", "Zr", "Zr", "Zr", "Zr", "Ga", "Zr", "Zr", "P", "Ga", "Ga", "Ga", "Ga", "As", "As", "As", "As", "As", "Ga", "Ga", "Ga", "Ga", "Ga", "P", "P", "P", "P", "P", "Ga", "Ga", "Ga", "Ga", "Ga", "As", "As", "As", "As", "As", "Ga", "Ga", "Ga", "Ga", "Ga", "P", "P", "P", "P", "P", "Ga", "Ga", "Ga", "Ga", "Ga", "As", "As", "As", "As", "As", "Ga", "Ga", "Ga", "Ga", "Ga", "P", "P", "P", "P", "P", "Ga", "Ga", "Ga", "Ga", "Ga", "As", "As", "As", "As", "As", "Ga", "Ga", "Ga", "Ga", "Ga", "P", "P", "P", "P", "P", "Ga", "Zr", "Zr", "Ga", "Ga", "Ga", "Ga", "Zr", "Zr", "Zr", "Zr", "Zr", "As", "As", "As", "As", "As", "Zr", "Zr", "Zr", "Zr", "Zr", "Zr", "Zr", "Zr", "Pd", "Pd", "Pd", "Pd", "Pd", "Pd", "Pd", "Pd", "Zr", "Zr", "Zr", "Zr", "Zr", "Zr", "Zr", "Zr", "Zr", "Zr", "Zr", "Zr", "Zr", "Zr", "Zr", "Zr", "Pd", "Pd", "Pd", "Pd", "Pd", "Pd", "Pd", "Pd"], "cartesian_positions_angstrom": [[-7.508, 0.642, -16.31], [-0.673, -0.339, -16.305], [-9.556, -3.107, -16.119], [-4.703, 1.846, -16.003], [-2.749, -4.273, -15.686], [-6.597, -2.241, -15.691], [-3.649, -1.184, -15.55], [-5.809, -5.296, -15.508], [-1.267, -2.311, -14.565], [-5.735, 0.079, -14.395], [-3.679, -6.584, -14.431], [-4.684, -3.3, -14.236], [-8.194, -4.02, -14.17], [-6.763, 2.67, -13.75], [-8.136, -0.759, -13.45], [-1.757, -0.093, -13.263], [-3.995, 1.73, -12.688], [-2.377, -2.995, -12.474], [-4.808, -1.546, -12.334], [-4.259, -5.106, -12.351], [-6.313, 0.62, -12.153], [-6.762, -3.494, -12.248], [-0.286, -0.074, -10.994], [-2.955, -0.04, -10.753], [-8.298, 0.03, -10.753], [-7.79, -5.746, -9.866], [-7.883, -2.193, -9.881], [-3.941, -2.106, -9.771], [-3.86, -5.815, -9.747], [-7.84, 2.004, -9.489], [-5.869, -5.826, -8.347], [-5.94, -1.932, -8.358], [-9.767, -2.02, -8.319], [-5.74, 1.928, -8.284], [-2.027, -1.968, -8.195], [-9.809, -3.955, -6.942], [-1.966, -3.976, -6.933], [-5.896, -3.894, -6.954], [-5.886, -0.018, -6.944], [-1.984, 0.054, -6.946], [-7.861, -3.931, -5.61], [-7.861, 0.0, -5.61], [-3.93, -3.931, -5.61], [-3.93, 0.0, -5.61], [0.0, 0.0, -5.61], [-7.861, -1.965, -4.171], [-7.861, 1.965, -4.171], [-3.93, -1.965, -4.171], [-3.93, 1.965, -4.171], [-3.93, -5.896, -4.171], [-9.826, -1.965, -2.731], [-1.965, -1.965, -2.731], [-5.896, -1.965, -2.731], [-5.896, 1.965, -2.731], [-5.896, -5.896, -2.731], [-9.826, -3.931, -1.39], [-1.965, -3.931, -1.39], [-5.896, -3.931, -1.39], [-5.896, 0.0, -1.39], [-1.965, 0.0, -1.39], [-7.861, -3.931, -0.048], [-7.861, 0.0, -0.048], [-3.93, -3.931, -0.048], [-3.93, 0.0, -0.048], [0.0, 0.0, -0.048], [-7.861, -1.965, 1.39], [-7.861, 1.965, 1.39], [-3.93, -1.965, 1.39], [-3.93, 1.965, 1.39], [-3.93, -5.896, 1.39], [-9.826, -1.965, 2.83], [-1.965, -1.965, 2.83], [-5.896, -1.965, 2.83], [-5.896, 1.965, 2.83], [-5.896, -5.896, 2.83], [-9.826, -3.931, 4.172], [-1.965, -3.931, 4.172], [-5.896, -3.931, 4.172], [-5.896, 0.0, 4.172], [-1.965, 0.0, 4.172], [-7.861, -3.931, 5.513], [-7.861, 0.0, 5.513], [-3.93, -3.931, 5.513], [-3.93, 0.0, 5.513], [0.0, 0.0, 5.513], [-7.904, -1.944, 6.959], [-7.813, 1.95, 6.964], [-3.909, -1.988, 6.952], [-3.92, 1.963, 6.976], [-3.96, -5.884, 6.987], [-5.907, -2.012, 8.335], [-9.878, -1.839, 8.432], [-1.908, -2.087, 8.377], [-5.858, 1.918, 8.472], [-5.914, -5.852, 8.479], [-9.726, -3.843, 9.726], [-2.068, -0.114, 9.679], [-5.856, -0.156, 9.915], [-5.855, -3.829, 9.904], [-1.918, -3.909, 10.036], [-7.881, 3.634, 10.759], [-3.961, -2.217, 10.769], [-7.797, -1.796, 10.755], [-7.874, -4.724, 10.988], [-3.918, 0.774, 11.0], [-7.755, 1.192, 11.069], [-4.048, -5.66, 11.494], [-9.854, -0.158, 12.777], [-5.857, -3.906, 12.823], [-1.938, 0.064, 12.916], [-10.006, -3.843, 12.856], [-5.877, -0.092, 12.909], [-3.917, -2.048, 13.533], [-7.883, -1.956, 13.538], [-3.883, 1.838, 13.73], [-7.72, 1.933, 13.725], [-3.93, -5.908, 14.031], [-6.234, -2.207, 15.667], [-3.664, -0.449, 15.709], [-5.522, 2.146, 15.782], [-8.086, 0.312, 15.783], [-9.55, -2.509, 15.711], [-3.406, -3.714, 15.713], [-0.521, -0.254, 15.755], [-6.121, -5.395, 15.779], [-8.891, -1.044, 17.979], [-5.855, -0.075, 17.512], [-6.918, 2.904, 17.942], [-7.843, -3.941, 17.367], [-4.883, -2.999, 17.915], [-1.962, -2.01, 17.381], [-2.938, 0.946, 17.931], [-3.903, -5.93, 17.517], [-7.861, 0.929, 19.664], [-4.933, 1.923, 19.639], [-9.815, -3.016, 19.631], [-6.852, -2.022, 19.604], [-3.92, -1.022, 19.649], [-0.98, -0.068, 19.649], [-5.905, -4.956, 19.611], [-2.955, -3.951, 19.687], [-8.812, -1.082, 21.834], [-5.895, -0.043, 21.894], [-6.846, 2.909, 21.923], [-7.844, -4.002, 21.885], [-4.939, -3.001, 21.882], [-1.963, -1.986, 21.876], [-2.976, 0.96, 21.848], [-3.954, -5.949, 21.835], [-9.641, -3.136, 23.826], [-6.928, -1.96, 23.826], [-7.756, 0.955, 23.78], [-4.975, 1.9, 23.946], [-6.158, -5.085, 23.867], [-2.812, -3.972, 23.501], [-4.046, -0.865, 23.786], [-1.038, -0.078, 23.639]]}}, {"contact_face": "(101)", "contact_strains_percent": [4.3, -5.7], "area_angstrom2": 92.7, "formula": "As30Ga54P31Pd21Zr46", "electron_barrier_eV": 0.96, "hole_barrier_eV": 0.84, "interface_energy_J_per_m2": null, "k_mesh": [4, 2, 1], "largest_force_eV_per_angstrom": 0.069, "relaxation_settled": true, "thickest_mixed_layer_angstrom": 4.3, "contact_atoms": 67, "contact_atoms_over_3.6_angstrom_from_the_semiconductors": 24, "structure_from_the_learned_potential": {"lattice_angstrom": [[-7.861, -0.0, 0.0], [-3.93, -11.792, 0.0], [1.649, 3.805, 40.42]], "species": ["Zr", "Zr", "Zr", "Zr", "Zr", "Pd", "Pd", "Pd", "P", "P", "Zr", "Zr", "P", "P", "Zr", "P", "Pd", "Pd", "Ga", "Zr", "Zr", "Zr", "Zr", "Zr", "P", "Ga", "Ga", "Ga", "Ga", "Ga", "As", "As", "As", "As", "As", "As", "Ga", "Ga", "Ga", "Ga", "Ga", "Ga", "P", "P", "P", "P", "P", "P", "Ga", "Ga", "Ga", "Ga", "Ga", "Ga", "As", "As", "As", "As", "As", "As", "Ga", "Ga", "Ga", "Ga", "Ga", "Ga", "P", "P", "P", "P", "P", "P", "Ga", "Ga", "Ga", "Ga", "Ga", "Ga", "As", "As", "As", "As", "As", "As", "Ga", "Ga", "Ga", "Ga", "Ga", "Ga", "P", "P", "P", "P", "P", "P", "Ga", "Ga", "Ga", "Ga", "Ga", "Ga", "As", "As", "As", "As", "As", "As", "Ga", "Ga", "Ga", "Ga", "Ga", "Ga", "P", "P", "P", "P", "P", "P", "Ga", "Ga", "Ga", "Ga", "Ga", "Zr", "Ga", "Pd", "As", "Zr", "As", "P", "As", "Zr", "Zr", "Zr", "Zr", "As", "Zr", "As", "Zr", "Pd", "Pd", "Pd", "Pd", "As", "Pd", "Zr", "Zr", "Zr", "Zr", "Zr", "Zr", "Zr", "Zr", "Zr", "Zr", "Pd", "Pd", "Pd", "Pd", "Pd", "Zr", "Zr", "Zr", "Zr", "Zr", "Zr", "Zr", "Zr", "Zr", "Zr", "Pd", "Pd", "Pd", "Pd", "Pd", "Zr", "Zr", "Zr", "Zr", "Zr"], "cartesian_positions_angstrom": [[-5.789, -8.992, -15.942], [-2.685, -3.737, -16.253], [-4.922, -1.522, -16.211], [-11.244, -11.169, -15.854], [-8.125, -6.316, -16.054], [-8.295, -10.825, -15.241], [-4.975, -6.425, -15.205], [-7.996, -3.701, -14.978], [-8.033, -8.427, -14.63], [-2.594, -5.847, -14.741], [-2.849, -8.492, -14.497], [-1.929, -1.053, -14.396], [-7.04, -1.61, -14.275], [-4.9, -10.287, -13.792], [-4.777, -3.465, -13.984], [-6.539, -5.335, -13.84], [-5.948, -8.175, -13.079], [-5.074, -0.727, -13.21], [-2.184, -3.823, -12.987], [-8.601, -6.378, -12.825], [-8.359, -9.861, -12.525], [-3.962, -6.15, -12.47], [-11.598, -11.766, -12.052], [-7.384, -3.398, -12.127], [-10.259, -8.23, -11.959], [-2.85, -1.231, -11.887], [-4.608, -3.738, -11.152], [-7.184, -7.851, -10.873], [-5.171, -0.189, -10.725], [-4.547, -8.181, -10.772], [-7.811, -5.601, -10.029], [-7.748, -1.872, -9.922], [-7.899, -9.898, -9.696], [-3.817, -2.007, -9.626], [-3.941, -5.839, -9.741], [-4.04, -10.221, -9.702], [-9.73, -5.85, -8.427], [-5.94, -5.865, -8.364], [-9.923, -9.771, -8.302], [-1.761, -1.971, -8.294], [-5.965, -1.939, -8.246], [-5.924, -9.947, -8.227], [-9.829, -7.799, -7.003], [-1.931, -3.946, -6.987], [-5.918, -7.871, -7.007], [-5.905, -3.938, -6.958], [-9.82, -11.751, -6.943], [-5.898, -11.861, -6.895], [-7.861, -7.862, -5.61], [-7.861, -3.931, -5.61], [-3.93, -7.862, -5.61], [-3.93, -3.931, -5.61], [-7.861, -11.792, -5.61], [0.0, 0.0, -5.61], [-7.861, -5.896, -4.171], [-7.861, -1.965, -4.171], [-3.93, -5.896, -4.171], [-3.93, -1.965, -4.171], [-7.861, -9.827, -4.171], [-3.93, -9.827, -4.171], [-9.826, -5.896, -2.731], [-1.965, -1.965, -2.731], [-5.896, -5.896, -2.731], [-5.896, -1.965, -2.731], [-9.826, -9.827, -2.731], [-5.896, -9.827, -2.731], [-9.826, -7.862, -1.39], [-1.965, -3.931, -1.39], [-5.896, -7.862, -1.39], [-5.896, -3.931, -1.39], [-9.826, -11.792, -1.39], [-5.896, -11.792, -1.39], [-7.861, -7.862, -0.048], [-7.861, -3.931, -0.048], [-3.93, -7.862, -0.048], [-3.93, -3.931, -0.048], [-7.861, -11.792, -0.048], [0.0, 0.0, -0.048], [-7.861, -5.896, 1.39], [-7.861, -1.965, 1.39], [-3.93, -5.896, 1.39], [-3.93, -1.965, 1.39], [-7.861, -9.827, 1.39], [-3.93, -9.827, 1.39], [-9.826, -5.896, 2.83], [-1.965, -1.965, 2.83], [-5.896, -5.896, 2.83], [-5.896, -1.965, 2.83], [-9.826, -9.827, 2.83], [-5.896, -9.827, 2.83], [-9.826, -7.862, 4.172], [-1.965, -3.931, 4.172], [-5.896, -7.862, 4.172], [-5.896, -3.931, 4.172], [-9.826, -11.792, 4.172], [-5.896, -11.792, 4.172], [-7.861, -7.862, 5.513], [-7.861, -3.931, 5.513], [-3.93, -7.862, 5.513], [-3.93, -3.931, 5.513], [-7.861, -11.792, 5.513], [0.0, 0.0, 5.513], [-7.815, -5.884, 6.962], [-7.836, -1.98, 6.935], [-3.885, -5.88, 6.999], [-3.989, -1.99, 6.952], [-7.928, -9.816, 6.956], [-3.917, -9.83, 6.945], [-5.922, -9.749, 8.278], [-1.972, -2.014, 8.277], [-9.865, -9.822, 8.451], [-5.934, -2.05, 8.454], [-9.741, -5.875, 8.428], [-5.863, -5.744, 8.429], [-5.923, -11.778, 9.597], [-5.874, -0.072, 9.734], [-5.892, -7.799, 9.721], [-9.859, -7.846, 9.797], [-1.995, -3.859, 9.789], [-6.104, -3.94, 9.989], [-7.865, -0.536, 10.908], [-3.927, -6.948, 11.006], [-3.918, -0.708, 10.946], [-4.02, -3.303, 10.929], [-7.932, -8.095, 11.145], [-5.594, -9.813, 11.471], [-8.719, -2.918, 11.736], [-2.608, -5.05, 12.13], [-11.058, -10.369, 12.508], [-5.749, -5.02, 12.65], [-8.306, -6.271, 12.938], [-5.083, -7.689, 13.018], [-7.134, -11.379, 13.099], [-0.651, -0.752, 13.618], [-2.71, -7.361, 14.163], [-7.315, -8.741, 13.852], [-3.57, -2.272, 13.67], [-6.259, -2.365, 13.874], [-8.617, -4.039, 14.381], [-3.698, -4.877, 14.379], [-9.527, -11.36, 14.417], [-4.56, -9.716, 14.625], [-5.333, -7.129, 15.394], [-6.013, -4.422, 15.718], [-6.767, -11.583, 15.65], [-9.154, -9.046, 15.809], [-1.003, -1.953, 16.031], [-5.678, -1.823, 16.625], [-8.288, -6.527, 16.429], [-3.955, -11.264, 16.746], [-6.409, -9.076, 16.946], [-3.027, -4.379, 16.844], [-3.325, -8.414, 17.576], [-5.544, -6.156, 17.91], [-2.727, -1.448, 17.909], [-8.84, -10.948, 17.816], [-8.01, -3.855, 17.804], [-5.225, -3.592, 18.694], [-7.645, -1.319, 18.798], [-8.469, -8.349, 18.887], [-2.501, -6.135, 18.771], [-5.67, -10.821, 18.963], [-7.801, -5.927, 20.019], [-2.358, -3.656, 20.052], [-10.906, -10.63, 19.957], [-5.534, -8.26, 20.01], [-4.81, -1.314, 20.136], [-10.408, -7.846, 20.976], [-4.831, -5.456, 21.028], [-1.804, -0.874, 21.026], [-7.956, -10.254, 20.993], [-7.193, -3.106, 21.004], [-4.304, -3.16, 22.437], [-6.852, -0.622, 22.267], [-7.835, -7.713, 22.224], [-2.125, -5.533, 22.435], [-4.98, -10.186, 21.901], [-7.103, -5.264, 23.178], [-1.538, -2.977, 23.164], [-10.176, -9.936, 23.318], [-4.737, -7.787, 23.111], [-4.035, -0.564, 23.274]]}, "structure_relaxed_in_r2scan": {"lattice_angstrom": [[-7.861, 0.0, 0.0], [-3.93, -11.792, 0.0], [1.595, 3.82, 40.403]], "species": ["Zr", "Zr", "Zr", "Zr", "Zr", "Pd", "Pd", "Pd", "P", "P", "Zr", "Zr", "P", "P", "Zr", "P", "Pd", "Pd", "Ga", "Zr", "Zr", "Zr", "Zr", "Zr", "P", "Ga", "Ga", "Ga", "Ga", "Ga", "As", "As", "As", "As", "As", "As", "Ga", "Ga", "Ga", "Ga", "Ga", "Ga", "P", "P", "P", "P", "P", "P", "Ga", "Ga", "Ga", "Ga", "Ga", "Ga", "As", "As", "As", "As", "As", "As", "Ga", "Ga", "Ga", "Ga", "Ga", "Ga", "P", "P", "P", "P", "P", "P", "Ga", "Ga", "Ga", "Ga", "Ga", "Ga", "As", "As", "As", "As", "As", "As", "Ga", "Ga", "Ga", "Ga", "Ga", "Ga", "P", "P", "P", "P", "P", "P", "Ga", "Ga", "Ga", "Ga", "Ga", "Ga", "As", "As", "As", "As", "As", "As", "Ga", "Ga", "Ga", "Ga", "Ga", "Ga", "P", "P", "P", "P", "P", "P", "Ga", "Ga", "Ga", "Ga", "Ga", "Zr", "Ga", "Pd", "As", "Zr", "As", "P", "As", "Zr", "Zr", "Zr", "Zr", "As", "Zr", "As", "Zr", "Pd", "Pd", "Pd", "Pd", "As", "Pd", "Zr", "Zr", "Zr", "Zr", "Zr", "Zr", "Zr", "Zr", "Zr", "Zr", "Pd", "Pd", "Pd", "Pd", "Pd", "Zr", "Zr", "Zr", "Zr", "Zr", "Zr", "Zr", "Zr", "Zr", "Zr", "Pd", "Pd", "Pd", "Pd", "Pd", "Zr", "Zr", "Zr", "Zr", "Zr"], "cartesian_positions_angstrom": [[-5.732, -9.025, -15.902], [-2.693, -3.75, -16.232], [-4.892, -1.507, -16.278], [-11.268, -11.214, -15.828], [-8.058, -6.345, -16.103], [-8.234, -10.84, -15.196], [-4.893, -6.386, -15.218], [-7.965, -3.749, -14.974], [-7.992, -8.438, -14.656], [-2.516, -5.926, -14.799], [-2.738, -8.514, -14.494], [-1.873, -1.045, -14.341], [-7.044, -1.636, -14.284], [-4.884, -10.212, -13.711], [-4.849, -3.4, -13.982], [-6.466, -5.379, -13.782], [-5.915, -8.078, -13.05], [-5.125, -0.7, -13.233], [-2.201, -3.806, -13.065], [-8.592, -6.341, -12.852], [-8.222, -9.893, -12.565], [-3.916, -6.138, -12.498], [-11.645, -11.794, -12.038], [-7.417, -3.419, -12.104], [-10.158, -8.226, -11.943], [-2.884, -1.211, -11.89], [-4.533, -3.737, -11.176], [-7.252, -7.851, -10.884], [-5.2, -0.134, -10.749], [-4.478, -8.219, -10.845], [-7.812, -5.602, -10.022], [-7.825, -1.886, -9.903], [-7.873, -9.91, -9.675], [-3.872, -1.971, -9.632], [-3.946, -5.822, -9.753], [-4.013, -10.223, -9.688], [-9.736, -5.851, -8.427], [-5.943, -5.866, -8.361], [-9.906, -9.756, -8.294], [-1.811, -1.977, -8.288], [-6.011, -1.955, -8.261], [-5.9, -9.934, -8.218], [-9.826, -7.792, -6.982], [-1.941, -3.947, -6.973], [-5.911, -7.868, -6.989], [-5.909, -3.94, -6.949], [-9.825, -11.757, -6.95], [-5.897, -11.856, -6.89], [-7.861, -7.862, -5.61], [-7.861, -3.931, -5.61], [-3.93, -7.862, -5.61], [-3.93, -3.931, -5.61], [-7.861, -11.792, -5.61], [0.0, 0.0, -5.61], [-7.861, -5.896, -4.171], [-7.861, -1.965, -4.171], [-3.93, -5.896, -4.171], [-3.93, -1.965, -4.171], [-7.861, -9.827, -4.171], [-3.93, -9.827, -4.171], [-9.826, -5.896, -2.731], [-1.965, -1.965, -2.731], [-5.896, -5.896, -2.731], [-5.896, -1.965, -2.731], [-9.826, -9.827, -2.731], [-5.896, -9.827, -2.731], [-9.826, -7.862, -1.39], [-1.965, -3.931, -1.39], [-5.896, -7.862, -1.39], [-5.896, -3.931, -1.39], [-9.826, -11.792, -1.39], [-5.896, -11.792, -1.39], [-7.861, -7.862, -0.048], [-7.861, -3.931, -0.048], [-3.93, -7.862, -0.048], [-3.93, -3.931, -0.048], [-7.861, -11.792, -0.048], [0.0, 0.0, -0.048], [-7.861, -5.896, 1.39], [-7.861, -1.965, 1.39], [-3.93, -5.896, 1.39], [-3.93, -1.965, 1.39], [-7.861, -9.827, 1.39], [-3.93, -9.827, 1.39], [-9.826, -5.896, 2.83], [-1.965, -1.965, 2.83], [-5.896, -5.896, 2.83], [-5.896, -1.965, 2.83], [-9.826, -9.827, 2.83], [-5.896, -9.827, 2.83], [-9.826, -7.862, 4.172], [-1.965, -3.931, 4.172], [-5.896, -7.862, 4.172], [-5.896, -3.931, 4.172], [-9.826, -11.792, 4.172], [-5.896, -11.792, 4.172], [-7.861, -7.862, 5.513], [-7.861, -3.931, 5.513], [-3.93, -7.862, 5.513], [-3.93, -3.931, 5.513], [-7.861, -11.792, 5.513], [0.0, 0.0, 5.513], [-7.818, -5.884, 6.959], [-7.81, -1.968, 6.911], [-3.874, -5.878, 7.0], [-3.97, -1.98, 6.945], [-7.908, -9.818, 6.959], [-3.898, -9.832, 6.951], [-5.897, -9.772, 8.301], [-1.937, -1.991, 8.256], [-9.843, -9.832, 8.47], [-5.918, -2.055, 8.449], [-9.729, -5.866, 8.457], [-5.864, -5.753, 8.425], [-5.907, -11.781, 9.627], [-5.867, -0.086, 9.736], [-5.865, -7.8, 9.71], [-9.828, -7.85, 9.803], [-1.92, -3.812, 9.746], [-6.071, -3.942, 9.961], [-7.85, -0.535, 10.945], [-3.904, -6.977, 11.016], [-3.9, -0.748, 10.934], [-3.965, -3.394, 10.914], [-7.897, -8.09, 11.164], [-5.573, -9.795, 11.535], [-8.779, -2.982, 11.8], [-2.626, -5.107, 12.235], [-11.052, -10.321, 12.542], [-5.785, -5.014, 12.659], [-8.37, -6.318, 12.965], [-5.105, -7.662, 13.053], [-7.087, -11.413, 13.083], [-0.64, -0.751, 13.651], [-2.759, -7.34, 14.279], [-7.327, -8.771, 13.915], [-3.572, -2.32, 13.604], [-6.262, -2.364, 13.804], [-8.613, -4.082, 14.476], [-3.776, -4.854, 14.475], [-9.497, -11.418, 14.395], [-4.568, -9.715, 14.678], [-5.399, -7.137, 15.446], [-6.064, -4.464, 15.754], [-6.768, -11.523, 15.634], [-9.23, -9.079, 15.84], [-1.078, -1.924, 16.057], [-5.764, -1.854, 16.607], [-8.334, -6.531, 16.547], [-3.96, -11.278, 16.731], [-6.452, -9.085, 17.009], [-3.02, -4.299, 16.89], [-3.408, -8.457, 17.658], [-5.465, -6.12, 17.956], [-2.77, -1.384, 17.926], [-8.871, -10.98, 17.823], [-8.005, -3.835, 17.857], [-5.225, -3.577, 18.651], [-7.696, -1.292, 18.835], [-8.577, -8.378, 18.888], [-2.449, -6.127, 18.72], [-5.61, -10.813, 18.943], [-7.793, -5.958, 20.013], [-2.351, -3.671, 20.058], [-10.928, -10.634, 19.982], [-5.601, -8.257, 20.055], [-4.88, -1.363, 20.16], [-10.475, -7.818, 20.944], [-4.827, -5.42, 21.051], [-1.866, -0.867, 21.023], [-7.969, -10.29, 20.935], [-7.185, -3.131, 21.003], [-4.249, -3.173, 22.452], [-6.994, -0.642, 22.201], [-7.988, -7.74, 22.121], [-2.176, -5.555, 22.526], [-4.965, -10.207, 21.894], [-7.137, -5.353, 23.154], [-1.537, -3.011, 23.124], [-10.188, -9.974, 23.256], [-4.731, -7.805, 23.138], [-4.105, -0.572, 23.242]]}}], "notes_on_the_results": {"why_null": "Values of interface_energy_J_per_m2 and interface_energy_with_no_reservoir_J_per_m2 that aren't known to be sound are left out.", "notes": ["in cells 1, 2 and 3 the two interfaces together are rich in the semiconductor's anions, as the search could choose among a face's endings and add atoms; a real contact with fewer to draw on could have another barrier", "in all of its cells the two crystals have mixed, so the interface isn't abrupt: the barrier there is that of the mixed layer found, and not of the contact's own crystal and face, and the interface energy includes the heat of that reaction, as far as this thin cell and short search let it go", "the search could add or remove atoms at the chemical potentials given, as if from a reservoir", "along (001) this ordered alloy is a stack of pure planes, and the search tried only three of each face's four endings, so which parent compound's layer meets the contact, and a surplus of up to a plane, may come from that limit or from only a slight preference"]}, "run_times": ["structure search with the learned potential PET-MAD, 3 runs (120 to 182 atoms): 666 to 832 s each on 16 vCPUs (AMD EPYC).", "r²SCAN relaxation of a contact's cell in our DFT code, 2 runs (120 to 157 atoms): 131 to 247 s each on 16 vCPUs (AMD EPYC).", "r²SCAN single point of a contact's cell in our DFT code, 3 runs (120 to 182 atoms): 71 to 134 s each on 32 vCPUs (AMD EPYC).", "r²SCAN single point of the bulk semiconductor in our DFT code (4 atoms): 4 s on 16 vCPUs (AMD EPYC).", "r²SCAN single points of the bulk references in our DFT code, 6 runs (1 to 4 atoms): 3 to 12 s each on 8 vCPUs (AMD EPYC, Intel Xeon).", "r²SCAN single points of the bulk references in our DFT code (2 atoms): 6 s on 16 vCPUs (AMD EPYC).", "r²SCAN relaxation of a contact's cell in our DFT code (182 atoms): 155 s on 32 vCPUs (AMD EPYC)."]}